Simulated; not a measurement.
{"formula": "FeCoPdPt", "space_group": "I-4m2", "property": "orbital make-up of the electronic states", "method": {"name": "r²SCAN, with Löwdin's projections of the states", "program": "our DFT code", "known_error": "In our tests on 61 crystals, our DFT code and VASP agreed within 0.05 eV on a centre and 1 point on a share nine times in ten, but another choice of orbitals often changes a share by 10 to 60% of itself, and typically moves a centre by 0.1 eV, or by 0.3 for an early metal's d and 0.7 for a metal's p."}, "notes": ["Our DFT code projects the states on free atoms' orbitals, made orthogonal by Löwdin's method, and our own script averages over energy, so counts and shares are approximate.", "A shell's centre is the mean energy of the middle 80% of its filled states, over all its element's atoms, and its marks are the means around their 10% and 90% points. Its count includes its share of the bonds, so a formally empty shell has one too.", "Energies are from the Fermi level, and states are counted down to −12 eV. A shell may have gaps between its marks, so its centre is a mean and needn't be a level. Weight in a distant band can pull a mark far out, and the centre too.", "Densities of states are of both spins, and are converged to about 5%, except beside narrow peaks and in dips. Those at the Fermi level are averaged over about 0.1 eV, so beside a steep edge they take in its tail.", "The rest of the states lies in shells that aren't named, such as most elements' outer s, or in no orbital, as between the atoms. Most metals' empty p shells aren't projected on, so their neighbours' counts and shares take in part of that weight.", "These states are calculated without spin–orbit coupling, which would split Pt 5d.", "The remaining notes are on the crystal's structure and ground state.", "r²SCAN puts the magnetic metals Cr, Fe and Co too low in energy beside many of their compounds, so one that has been made can seem unstable, most of all where that element is among its competing phases.", "r²SCAN can give a metal moments that are too large, or that the real one lacks, and can choose the wrong order."], "structure": {"cell": {"a": 3.826, "c": 7.406}, "sites": [["Fe", "2a", 0, 0, 0], ["Co", "2b", 0, 0, 0.5], ["Pd", "2c", 0, 0.5, 0.25], ["Pt", "2d", 0, 0.5, 0.75]], "relaxed_in": "r²SCAN", "starting_structure": "a calculated one from the Alexandria database"}, "values": {"filled_shells": {"Fe 3d": {"electrons_per_atom": 6.5, "centre_eV": -3.62, "lower_mark_eV": -5.6, "upper_mark_eV": -1.0}, "Co 3d": {"electrons_per_atom": 7.7, "centre_eV": -2.52, "lower_mark_eV": -4.8, "upper_mark_eV": -0.7}, "Pd 4d": {"electrons_per_atom": 9.3, "centre_eV": -3.53, "lower_mark_eV": -5.7, "upper_mark_eV": -1.5}, "Pt 5d": {"electrons_per_atom": 9.1, "centre_eV": -3.68, "lower_mark_eV": -5.8, "upper_mark_eV": -1.4}}, "states_at_the_fermi_level_per_eV_per_atom": 0.44, "mean_states_per_eV_per_atom_in_ranges_from_the_fermi_level": {"−1.5 to 0 eV": 1.03, "−0.3 to 0 eV": 0.57, "0 to 0.3 eV": 0.33, "0 to 1.5 eV": 0.92}, "shares_at_the_fermi_level_percent": {"Co 3d": 35, "Fe 3d": 23, "Pt 5d": 10, "Pd 4d": 8, "the rest": 24}, "states_at_the_fermi_level_per_eV_per_atom_of_its_element": {"Fe 3d": 0.4, "Co 3d": 0.62, "Pd 4d": 0.14, "Pt 5d": 0.18}}, "ground_state": {"method": "r²SCAN", "program": "our DFT code", "energy_above_hull_meV_per_atom": 27, "magnetic_order": "ferromagnetic"}, "notes_on_the_results": {"notes": ["Within 1.5 eV of the Fermi level the density of states, per eV and atom and averaged over about 0.1 eV, is highest (1.77) at −1.40 eV. Within 1.5 eV of the Fermi level it is lowest (0.31) at +0.20 eV."]}, "run_times": {"this_property": ["Our DFT code, r²SCAN single point with density of states (4 atoms, 11×11×11 k-mesh, 19×19×19 k-mesh for the density of states, spin-polarised): 36 s on 16 vCPUs (AMD EPYC)."]}}